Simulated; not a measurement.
{"formula": "V5Si3", "space_group": "P6_3/mcm", "property": "core-level shift in X-ray photoemission", "of": {"line": "V 2p", "reference": "vanadium, in space group 229"}, "method": {"name": "r²SCAN without spin–orbit coupling, with a core electron lifted to the Fermi level on one atom in a supercell of 96 atoms, and the valence electrons relaxed (ΔSCF). Our own script subtracts the reference crystal's result", "program": "VASP 6.6.1", "known_error": "Our only tests on magnets were ten lines of Fe, Co, Ni, NiO, Co₃Sn₂S₂, CuBi₂O₄ and VN (to which r²SCAN gives moments), of which divalent Cu's lay 1.5 eV below the measured one, and the others from 0.7 below to 0.4 above, while in ionic oxides without moments most lines were about 1 eV too high."}, "notes": ["The sites of V are numbered as the structure lists them, and a value without a site is the mean over its atoms.", "A positive shift is a higher binding energy than the reference's. The initial-state part is from the level's depth in the ground state, and the screening part is positive where the hole is screened less well than in the reference. Satellites, vibrations and surfaces are left out.", "The level's depth is from the crystal's own cell, and the screening part from two runs of the supercell with the same settings, with the hole and without. There the hole's atom is a species of its own, and the others may have softer PAW files.", "The reference was calculated at its measured structure.", "The remaining notes are on the crystal's structure and ground state.", "A real form can lie above another if it is made at high pressure or temperature. DFT can also misrank two forms, as r²SCAN puts rutile above anatase, and hcp Co above bcc.", "r²SCAN can give a metal moments that are too large, or that the real one lacks, and can choose the wrong order."], "caution": "The crystal's structure or ground state is in some doubt; see the notes after the results.", "structure": {"cell": {"a": 7.106, "c": 4.802}, "sites": [["V", "4d", "1/3", "2/3", 0], ["V", "6g", 0.2463, 0, 0.25], ["Si", "6g", 0.6047, 0, 0.25]], "relaxed_in": "r²SCAN", "starting_structure": "a calculated one from the Materials Project"}, "values": {"binding_energy_from_the_fermi_level_eV": 512.31, "binding_energy_shift_eV": 0.21, "initial_state_part_eV": 0.46, "screening_part_eV": -0.25, "binding_energy_from_the_fermi_level_by_site_eV": {"V1": 512.43, "V2": 512.23}, "binding_energy_shift_by_site_eV": {"V1": 0.33, "V2": 0.13}, "initial_state_part_by_site_eV": {"V1": 0.23, "V2": 0.61}, "screening_part_by_site_eV": {"V1": 0.1, "V2": -0.49}, "counted_from": "the Fermi level", "reference_counted_from": "the Fermi level"}, "ground_state": {"method": "r²SCAN", "program": "our DFT code", "energy_above_hull_meV_per_atom": 45, "magnetic_order": "ferrimagnetic", "kind_of_order_is_decided_in_this_method": false}, "notes_on_the_results": {"notes": ["The spins were started in the crystal's ferrimagnetic order. The reference, vanadium, is calculated with no moments allowed, so any shift includes what the moments themselves do. The calculated moment on V, if it is real, would split the line into a multiplet. That is left out, since the level is averaged over both spins, so a spectrum's tallest peak may lie elsewhere. The hole changes its atom's valence moment from 0.3 to 1.3 μB at V1 and from 0.7 to 2.6 μB at V2. A real line then has satellites, and this is the energy of its best screened part.", "The remaining notes are on the crystal's structure and ground state.", "The crystal lies 45 meV per atom above another structure of this formula, a measured one (COD 1539602) in space group I4/mcm.", "The magnetic order is undecided, since the lowest states are too close to rank with confidence."]}, "run_times": {"this_property": ["VASP, r²SCAN ground state with its core levels, 2 runs: 14 s (1 atom, 25×25×25 k-mesh) and 10 min (16 atoms, 490 k-points, spin-polarised) on 16 vCPUs (AMD EPYC).", "VASP, r²SCAN ΔSCF core-level binding energy from a ground state and a core-hole run, 3 runs: from 2.9 min (27 atoms, 4×4×4 k-mesh) to 4.4 h (96 atoms, 36 k-points, spin-polarised) on 16 vCPUs (AMD EPYC), summing to 7.1 h.", "Together these used 117 vCPU-hours.", "Its runs, timed or not, include those on its reference."]}}